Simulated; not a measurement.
{"series": "Core levels of the products of the adsorption of SiH(NMe2)3 on the close-packed faces of bare metals", "what_changes": "the metal", "about": "These values are gathered from the members' own records, and the series may have further members that aren't given here. A pair of members is compared in the methods that have both. The methods disagree on it if two put it in opposite orders, each by more than any stated margin, and it's otherwise too close to tell if one is within that margin. Signs are counted likewise. A percentage is null where the mean size is within the margin. Agreement between methods doesn't show that they're right.", "quantities": [{"quantity": "Si 2p3/2 binding energy from the Fermi level, in eV", "methods_and_checks": ["Plane-wave PAW DFT in VASP 6.6.1, as the difference of total energies with and without a core hole, corrected on a surface for the hole's periodic images. Each functional takes the same structure, which r²SCAN+rVV10 in our DFT code relaxed, mostly from a learned potential's proposal. Each element's binding energies are tied to one measured line, so the functionals' agreement on their size shows little, and it's their changes between members that test them. The runs have a frozen core, and on our test molecules r²SCAN's 2p shifts of Al, Si, P and S were on average 6 to 7% larger than all-electron PySCF's, by up to 0.6 eV, and some metals' were off by as large a share or more. A small shift whose initial- and final-state parts nearly cancel can be off by a larger one. A member with unlike atoms of an element gives the sort that its note names. Unless the quantity names an element, that atom can be of another element from one member to the next, as the one that binds comes first. Outside metals each face has its own zero, its vacuum level, so a change of binding energy between faces includes that of their potentials, and spectra wouldn't show it as it stands. Members can differ in their site and coverage, and their own records have the known errors."], "members": [{"member": "bare Co(0001)", "note": "2p3/2 of Si in C6H18N3Si, bonded to 3 N, and to 3 Co of the surface; its sort is unchecked against measurements", "r²SCAN": 100.61, "RPBE": 100.65, "PBEsol": 100.64}, {"member": "bare Ru(0001)", "note": "2p3/2 of Si in C6H18N3Si, bonded to 3 N, and to Ru of the surface; its sort is unchecked against measurements", "r²SCAN": 100.7, "RPBE": 100.69, "PBEsol": 100.67}, {"member": "bare Rh(111)", "note": "2p3/2 of Si in C6H18N3Si, bonded to 3 N, and to 2 Rh of the surface; its sort is unchecked against measurements", "r²SCAN": 100.78, "RPBE": 100.77, "PBEsol": 100.73}, {"member": "bare Pd(111)", "note": "2p3/2 of Si in C6H18N3Si, bonded to 3 N, and to 2 Pd of the surface; its sort is unchecked against measurements", "r²SCAN": 100.85, "RPBE": 100.84, "PBEsol": 100.82}, {"member": "bare Ta(110)", "note": "2p3/2 of Si in C6H18N3Si, bonded to 3 N, and to Ta of the surface; its own record has a doubt; its sort is unchecked against measurements", "r²SCAN": 100.67, "RPBE": 100.67, "PBEsol": 100.68}, {"member": "bare W(110)", "note": "2p3/2 of Si in C6H18N3Si, bonded to 3 N and H, and to 2 W of the surface; its sort is unchecked against measurements", "r²SCAN": 101.19, "RPBE": 101.16, "PBEsol": 101.14}, {"member": "bare Ir(111)", "note": "2p3/2 of Si in C6H18N3Si, bonded to 3 N, and to Ir of the surface; its sort is unchecked against measurements", "r²SCAN": 100.92, "RPBE": 100.92, "PBEsol": 100.89}, {"member": "bare Pt(111)", "note": "2p3/2 of Si in C6H18N3Si, bonded to 3 N, and to Pt of the surface; its sort is unchecked against measurements", "r²SCAN": 101.04, "RPBE": 101.02, "PBEsol": 100.99}], "agreement": {"margin": 0.1, "all methods": {"on_each_member's_sign": {"agree": 8, "disagree": 0}, "on_each_pair's_order": {"agree": 19, "disagree": 0, "too_close_to_tell": 9}}, "RPBE against r²SCAN": {"on_each_member's_sign": {"agree": 8, "disagree": 0}, "on_each_pair's_order": {"agree": 20, "disagree": 0, "too_close_to_tell": 8}, "mean_difference": -0.005, "mean_absolute_difference_as_percent_of_the_mean_size": 0.0, "mean_absolute_difference_in_changes_between_members_as_percent_of_their_mean_size": 9.3}, "PBEsol against r²SCAN": {"on_each_member's_sign": {"agree": 8, "disagree": 0}, "on_each_pair's_order": {"agree": 19, "disagree": 0, "too_close_to_tell": 9}, "mean_difference": -0.025, "mean_absolute_difference_as_percent_of_the_mean_size": 0.0, "mean_absolute_difference_in_changes_between_members_as_percent_of_their_mean_size": 13.9}}}, {"quantity": "shift from free SiH(NMe2)3's Si bonded to H and 3 N, in eV", "methods_and_checks": ["Plane-wave PAW DFT in VASP 6.6.1, as the difference of total energies with and without a core hole, corrected on a surface for the hole's periodic images. Each functional takes the same structure, which r²SCAN+rVV10 in our DFT code relaxed, mostly from a learned potential's proposal. Each element's binding energies are tied to one measured line, so the functionals' agreement on their size shows little, and it's their changes between members that test them. The runs have a frozen core, and on our test molecules r²SCAN's 2p shifts of Al, Si, P and S were on average 6 to 7% larger than all-electron PySCF's, by up to 0.6 eV, and some metals' were off by as large a share or more. A small shift whose initial- and final-state parts nearly cancel can be off by a larger one. A member with unlike atoms of an element gives the sort that its note names. Unless the quantity names an element, that atom can be of another element from one member to the next, as the one that binds comes first. Outside metals each face has its own zero, its vacuum level, so a change of binding energy between faces includes that of their potentials, and spectra wouldn't show it as it stands. Members can differ in their site and coverage, and their own records have the known errors."], "members": [{"member": "bare Co(0001)", "note": "2p3/2 of Si in C6H18N3Si, bonded to 3 N, and to 3 Co of the surface; counted from free SiH(NMe2)3's Si bonded to H and 3 N; its sort is unchecked against measurements", "r²SCAN": -0.54, "RPBE": -0.63, "PBEsol": -0.34}, {"member": "bare Ru(0001)", "note": "2p3/2 of Si in C6H18N3Si, bonded to 3 N, and to Ru of the surface; counted from free SiH(NMe2)3's Si bonded to H and 3 N; its sort is unchecked against measurements", "r²SCAN": -0.42, "RPBE": -0.51, "PBEsol": -0.24}, {"member": "bare Rh(111)", "note": "2p3/2 of Si in C6H18N3Si, bonded to 3 N, and to 2 Rh of the surface; counted from free SiH(NMe2)3's Si bonded to H and 3 N; its sort is unchecked against measurements", "r²SCAN": -0.25, "RPBE": -0.33, "PBEsol": -0.06}, {"member": "bare Pd(111)", "note": "2p3/2 of Si in C6H18N3Si, bonded to 3 N, and to 2 Pd of the surface; counted from free SiH(NMe2)3's Si bonded to H and 3 N; its sort is unchecked against measurements", "r²SCAN": -0.03, "RPBE": -0.14, "PBEsol": 0.13}, {"member": "bare Ta(110)", "note": "2p3/2 of Si in C6H18N3Si, bonded to 3 N, and to Ta of the surface; counted from free SiH(NMe2)3's Si bonded to H and 3 N; its own record has a doubt; its sort is unchecked against measurements", "r²SCAN": -0.61, "RPBE": -0.73, "PBEsol": -0.52}, {"member": "bare W(110)", "note": "2p3/2 of Si in C6H18N3Si, bonded to 3 N and H, and to 2 W of the surface; counted from free SiH(NMe2)3's Si bonded to H and 3 N; its sort is unchecked against measurements", "r²SCAN": -0.05, "RPBE": -0.22, "PBEsol": -0.03}, {"member": "bare Ir(111)", "note": "2p3/2 of Si in C6H18N3Si, bonded to 3 N, and to Ir of the surface; counted from free SiH(NMe2)3's Si bonded to H and 3 N; its sort is unchecked against measurements", "r²SCAN": 0.32, "RPBE": 0.2, "PBEsol": 0.45}, {"member": "bare Pt(111)", "note": "2p3/2 of Si in C6H18N3Si, bonded to 3 N, and to Pt of the surface; counted from free SiH(NMe2)3's Si bonded to H and 3 N; its sort is unchecked against measurements", "r²SCAN": 0.67, "RPBE": 0.49, "PBEsol": 0.74}], "agreement": {"margin": 0.1, "all methods": {"on_each_member's_sign": {"agree": 5, "disagree": 1, "too_close_to_tell": 2}, "on_each_pair's_order": {"agree": 24, "disagree": 0, "too_close_to_tell": 4}}, "RPBE against r²SCAN": {"on_each_member's_sign": {"agree": 6, "disagree": 0, "too_close_to_tell": 2}, "on_each_pair's_order": {"agree": 26, "disagree": 0, "too_close_to_tell": 2}, "mean_difference": -0.12, "mean_absolute_difference_as_percent_of_the_mean_size": 33.2, "mean_absolute_difference_in_changes_between_members_as_percent_of_their_mean_size": 8.2}, "PBEsol against r²SCAN": {"on_each_member's_sign": {"agree": 5, "disagree": 0, "too_close_to_tell": 3}, "on_each_pair's_order": {"agree": 24, "disagree": 0, "too_close_to_tell": 4}, "mean_difference": 0.13, "mean_absolute_difference_as_percent_of_the_mean_size": 36.0, "mean_absolute_difference_in_changes_between_members_as_percent_of_their_mean_size": 14.8}}}, {"quantity": "N 1s binding energy from the Fermi level, in eV", "methods_and_checks": ["Plane-wave PAW DFT in VASP 6.6.1, as the difference of total energies with and without a core hole, corrected on a surface for the hole's periodic images. Each functional takes the same structure, which r²SCAN+rVV10 in our DFT code relaxed, mostly from a learned potential's proposal. Each element's binding energies are tied to one measured line, so the functionals' agreement on their size shows little, and it's their changes between members that test them. The runs have a frozen core, and on our test molecules r²SCAN's 2p shifts of Al, Si, P and S were on average 6 to 7% larger than all-electron PySCF's, by up to 0.6 eV, and some metals' were off by as large a share or more. A small shift whose initial- and final-state parts nearly cancel can be off by a larger one. A member with unlike atoms of an element gives the sort that its note names. Unless the quantity names an element, that atom can be of another element from one member to the next, as the one that binds comes first. Outside metals each face has its own zero, its vacuum level, so a change of binding energy between faces includes that of their potentials, and spectra wouldn't show it as it stands. Members can differ in their site and coverage, and their own records have the known errors."], "members": [{"member": "bare Co(0001)", "note": "1s of N in C6H18N3Si, bonded to 2 C and Si, and to Co of the surface; its sort is unchecked against measurements", "r²SCAN": 398.73, "RPBE": 398.78, "PBEsol": 398.89}, {"member": "bare Ru(0001)", "note": "1s of N in C6H18N3Si, bonded to 2 C and Si, and to Ru of the surface; its sort is unchecked against measurements", "r²SCAN": 399.05, "RPBE": 399.07, "PBEsol": 399.18}, {"member": "bare Rh(111)", "note": "1s of N in C6H18N3Si, bonded to 2 C and Si, and to Rh of the surface; its sort is unchecked against measurements", "r²SCAN": 398.98, "RPBE": 398.98, "PBEsol": 399.09}, {"member": "bare Pd(111)", "note": "1s of N in C6H18N3Si, bonded to 2 C and Si, and to Pd of the surface; its sort is unchecked against measurements", "r²SCAN": 398.62, "RPBE": 398.64, "PBEsol": 398.77}, {"member": "bare Ta(110)", "note": "1s of N in C6H18N3Si, bonded to 2 C and Si, and to Ta of the surface; its own record has a doubt; its sort is unchecked against measurements", "r²SCAN": 399.08, "RPBE": 399.1, "PBEsol": 399.22}, {"member": "bare W(110)", "note": "1s of N in C6H18N3Si, bonded to 2 C and Si, and to W of the surface; the mean of 1 at 399.10 and 1 at 399.06 in r²SCAN; its sort is unchecked against measurements", "r²SCAN": 399.08, "RPBE": 399.1, "PBEsol": 399.24}, {"member": "bare Ir(111)", "note": "1s of N in C6H18N3Si, bonded to 2 C and Si, and to Ir of the surface; its sort is unchecked against measurements", "r²SCAN": 399.11, "RPBE": 399.15, "PBEsol": 399.27}, {"member": "bare Pt(111)", "note": "1s of N in C6H18N3Si, bonded to 2 C and Si, and to Pt of the surface; its sort is unchecked against measurements", "r²SCAN": 398.96, "RPBE": 399.0, "PBEsol": 399.12}], "agreement": {"margin": 0.1, "all methods": {"on_each_member's_sign": {"agree": 8, "disagree": 0}, "on_each_pair's_order": {"agree": 15, "disagree": 0, "too_close_to_tell": 13}}, "RPBE against r²SCAN": {"on_each_member's_sign": {"agree": 8, "disagree": 0}, "on_each_pair's_order": {"agree": 15, "disagree": 0, "too_close_to_tell": 13}, "mean_difference": 0.0262, "mean_absolute_difference_as_percent_of_the_mean_size": 0.0, "mean_absolute_difference_in_changes_between_members_as_percent_of_their_mean_size": 9.1}, "PBEsol against r²SCAN": {"on_each_member's_sign": {"agree": 8, "disagree": 0}, "on_each_pair's_order": {"agree": 16, "disagree": 0, "too_close_to_tell": 12}, "mean_difference": 0.146, "mean_absolute_difference_as_percent_of_the_mean_size": 0.0, "mean_absolute_difference_in_changes_between_members_as_percent_of_their_mean_size": 10.2}}}, {"quantity": "shift from free SiH(NMe2)3's N bonded to 2 C and Si, in eV", "methods_and_checks": ["Plane-wave PAW DFT in VASP 6.6.1, as the difference of total energies with and without a core hole, corrected on a surface for the hole's periodic images. Each functional takes the same structure, which r²SCAN+rVV10 in our DFT code relaxed, mostly from a learned potential's proposal. Each element's binding energies are tied to one measured line, so the functionals' agreement on their size shows little, and it's their changes between members that test them. The runs have a frozen core, and on our test molecules r²SCAN's 2p shifts of Al, Si, P and S were on average 6 to 7% larger than all-electron PySCF's, by up to 0.6 eV, and some metals' were off by as large a share or more. A small shift whose initial- and final-state parts nearly cancel can be off by a larger one. A member with unlike atoms of an element gives the sort that its note names. Unless the quantity names an element, that atom can be of another element from one member to the next, as the one that binds comes first. Outside metals each face has its own zero, its vacuum level, so a change of binding energy between faces includes that of their potentials, and spectra wouldn't show it as it stands. Members can differ in their site and coverage, and their own records have the known errors."], "members": [{"member": "bare Co(0001)", "note": "1s of N in C6H18N3Si, bonded to 2 C and Si, and to Co of the surface; counted from free SiH(NMe2)3's N bonded to 2 C and Si; its sort is unchecked against measurements", "r²SCAN": 0.0, "RPBE": -0.13, "PBEsol": 0.08}, {"member": "bare Ru(0001)", "note": "1s of N in C6H18N3Si, bonded to 2 C and Si, and to Ru of the surface; counted from free SiH(NMe2)3's N bonded to 2 C and Si; its sort is unchecked against measurements", "r²SCAN": 0.36, "RPBE": 0.23, "PBEsol": 0.44}, {"member": "bare Rh(111)", "note": "1s of N in C6H18N3Si, bonded to 2 C and Si, and to Rh of the surface; counted from free SiH(NMe2)3's N bonded to 2 C and Si; its sort is unchecked against measurements", "r²SCAN": 0.36, "RPBE": 0.26, "PBEsol": 0.47}, {"member": "bare Pd(111)", "note": "1s of N in C6H18N3Si, bonded to 2 C and Si, and to Pd of the surface; counted from free SiH(NMe2)3's N bonded to 2 C and Si; its sort is unchecked against measurements", "r²SCAN": 0.15, "RPBE": 0.02, "PBEsol": 0.25}, {"member": "bare Ta(110)", "note": "1s of N in C6H18N3Si, bonded to 2 C and Si, and to Ta of the surface; counted from free SiH(NMe2)3's N bonded to 2 C and Si; its own record has a doubt; its sort is unchecked against measurements", "r²SCAN": 0.23, "RPBE": 0.06, "PBEsol": 0.19}, {"member": "bare W(110)", "note": "1s of N in C6H18N3Si, bonded to 2 C and Si, and to W of the surface; the mean of 1 at 0.27 and 1 at 0.23 in r²SCAN; counted from free SiH(NMe2)3's N bonded to 2 C and Si; its sort is unchecked against measurements", "r²SCAN": 0.25, "RPBE": 0.08, "PBEsol": 0.25}, {"member": "bare Ir(111)", "note": "1s of N in C6H18N3Si, bonded to 2 C and Si, and to Ir of the surface; counted from free SiH(NMe2)3's N bonded to 2 C and Si; its sort is unchecked against measurements", "r²SCAN": 0.92, "RPBE": 0.8, "PBEsol": 1.0}, {"member": "bare Pt(111)", "note": "1s of N in C6H18N3Si, bonded to 2 C and Si, and to Pt of the surface; counted from free SiH(NMe2)3's N bonded to 2 C and Si; its sort is unchecked against measurements", "r²SCAN": 1.0, "RPBE": 0.83, "PBEsol": 1.05}], "agreement": {"margin": 0.1, "all methods": {"on_each_member's_sign": {"agree": 4, "disagree": 0, "too_close_to_tell": 4}, "on_each_pair's_order": {"agree": 23, "disagree": 0, "too_close_to_tell": 5}}, "RPBE against r²SCAN": {"on_each_member's_sign": {"agree": 4, "disagree": 0, "too_close_to_tell": 4}, "on_each_pair's_order": {"agree": 23, "disagree": 0, "too_close_to_tell": 5}, "mean_difference": -0.14, "mean_absolute_difference_as_percent_of_the_mean_size": 34.3, "mean_absolute_difference_in_changes_between_members_as_percent_of_their_mean_size": 7.6}, "PBEsol against r²SCAN": {"on_each_member's_sign": {"agree": 7, "disagree": 0, "too_close_to_tell": 1}, "on_each_pair's_order": {"agree": 23, "disagree": 0, "too_close_to_tell": 5}, "mean_difference": 0.0575, "mean_absolute_difference_as_percent_of_the_mean_size": 16.5, "mean_absolute_difference_in_changes_between_members_as_percent_of_their_mean_size": 14.4}}}, {"quantity": "C 1s binding energy from the Fermi level, in eV", "methods_and_checks": ["Plane-wave PAW DFT in VASP 6.6.1, as the difference of total energies with and without a core hole, corrected on a surface for the hole's periodic images. Each functional takes the same structure, which r²SCAN+rVV10 in our DFT code relaxed, mostly from a learned potential's proposal. Each element's binding energies are tied to one measured line, so the functionals' agreement on their size shows little, and it's their changes between members that test them. The runs have a frozen core, and on our test molecules r²SCAN's 2p shifts of Al, Si, P and S were on average 6 to 7% larger than all-electron PySCF's, by up to 0.6 eV, and some metals' were off by as large a share or more. A small shift whose initial- and final-state parts nearly cancel can be off by a larger one. A member with unlike atoms of an element gives the sort that its note names. Unless the quantity names an element, that atom can be of another element from one member to the next, as the one that binds comes first. Outside metals each face has its own zero, its vacuum level, so a change of binding energy between faces includes that of their potentials, and spectra wouldn't show it as it stands. Members can differ in their site and coverage, and their own records have the known errors."], "members": [{"member": "bare Co(0001)", "note": "1s of C in C6H18N3Si, bonded to 3 H and N; its own record has a doubt; its sort is unchecked against measurements. With a hole in every cell the work function is under 2 eV, so the species probably draws too many electrons.", "r²SCAN": 286.34, "RPBE": 286.26, "PBEsol": 286.21}, {"member": "bare Ru(0001)", "note": "1s of C in C6H18N3Si, bonded to 3 H and N; the mean of 1 at 285.53 and 5 at 285.42 in r²SCAN; its own record has a doubt; its sort is unchecked against measurements. With a hole in every cell the work function is under 2 eV, so the species probably draws too many electrons.", "r²SCAN": 285.44, "RPBE": 285.4, "PBEsol": 285.33}, {"member": "bare Rh(111)", "note": "1s of C in C6H18N3Si, bonded to 3 H and N; the mean of 1 at 285.46 and 5 at 285.52 in r²SCAN; its own record has a doubt; its sort is unchecked against measurements. With a hole in every cell the work function is under 2 eV, so the species probably draws too many electrons.", "r²SCAN": 285.51, "RPBE": 285.47, "PBEsol": 285.38}, {"member": "bare Pd(111)", "note": "1s of C in C6H18N3Si, bonded to 3 H and N; the mean of 1 at 285.25 and 5 at 286.10 in r²SCAN; its own record has a doubt; its sort is unchecked against measurements. With a hole in every cell the work function is under 2 eV, so the species probably draws too many electrons.", "r²SCAN": 285.96, "RPBE": 285.94, "PBEsol": 285.86}, {"member": "bare Ta(110)", "note": "1s of C in C6H18N3Si, bonded to 3 H and N; the mean of 1 at 285.69 and 5 at 286.27 in r²SCAN; its own record has a doubt; its sort is unchecked against measurements. With a hole in every cell the work function is under 2 eV, so the species probably draws too many electrons.", "r²SCAN": 286.18, "RPBE": 286.16, "PBEsol": 286.11}, {"member": "bare W(110)", "note": "1s of C in C6H18N3Si, bonded to 2 H and N, and to 3 W of the surface; its sort is unchecked against measurements", "r²SCAN": 285.41, "RPBE": 285.42, "PBEsol": 285.5}, {"member": "bare Ir(111)", "note": "1s of C in C6H18N3Si, bonded to 3 H and N; the mean of 1 at 285.66 and 5 at 285.45 in r²SCAN; its own record has a doubt; its sort is unchecked against measurements. With a hole in every cell the work function is under 2 eV, so the species probably draws too many electrons.", "r²SCAN": 285.49, "RPBE": 285.48, "PBEsol": 285.42}, {"member": "bare Pt(111)", "note": "1s of C in C6H18N3Si, bonded to 3 H and N; the mean of 1 at 285.39 and 5 at 285.38 in r²SCAN; its own record has a doubt; its sort is unchecked against measurements. With a hole in every cell the work function is under 2 eV, so the species probably draws too many electrons.", "r²SCAN": 285.38, "RPBE": 285.38, "PBEsol": 285.3}], "agreement": {"margin": 0.1, "all methods": {"on_each_member's_sign": {"agree": 8, "disagree": 0}, "on_each_pair's_order": {"agree": 17, "disagree": 0, "too_close_to_tell": 11}}, "RPBE against r²SCAN": {"on_each_member's_sign": {"agree": 8, "disagree": 0}, "on_each_pair's_order": {"agree": 17, "disagree": 0, "too_close_to_tell": 11}, "mean_difference": -0.025, "mean_absolute_difference_as_percent_of_the_mean_size": 0.0, "mean_absolute_difference_in_changes_between_members_as_percent_of_their_mean_size": 7.6}, "PBEsol against r²SCAN": {"on_each_member's_sign": {"agree": 8, "disagree": 0}, "on_each_pair's_order": {"agree": 18, "disagree": 0, "too_close_to_tell": 10}, "mean_difference": -0.075, "mean_absolute_difference_as_percent_of_the_mean_size": 0.0, "mean_absolute_difference_in_changes_between_members_as_percent_of_their_mean_size": 16.3}}}, {"quantity": "shift from free SiH(NMe2)3's C bonded to 3 H and N, in eV", "methods_and_checks": ["Plane-wave PAW DFT in VASP 6.6.1, as the difference of total energies with and without a core hole, corrected on a surface for the hole's periodic images. Each functional takes the same structure, which r²SCAN+rVV10 in our DFT code relaxed, mostly from a learned potential's proposal. Each element's binding energies are tied to one measured line, so the functionals' agreement on their size shows little, and it's their changes between members that test them. The runs have a frozen core, and on our test molecules r²SCAN's 2p shifts of Al, Si, P and S were on average 6 to 7% larger than all-electron PySCF's, by up to 0.6 eV, and some metals' were off by as large a share or more. A small shift whose initial- and final-state parts nearly cancel can be off by a larger one. A member with unlike atoms of an element gives the sort that its note names. Unless the quantity names an element, that atom can be of another element from one member to the next, as the one that binds comes first. Outside metals each face has its own zero, its vacuum level, so a change of binding energy between faces includes that of their potentials, and spectra wouldn't show it as it stands. Members can differ in their site and coverage, and their own records have the known errors."], "members": [{"member": "bare Co(0001)", "note": "1s of C in C6H18N3Si, bonded to 3 H and N; counted from free SiH(NMe2)3's C bonded to 3 H and N; its own record has a doubt; its sort is unchecked against measurements. With a hole in every cell the work function is under 2 eV, so the species probably draws too many electrons.", "r²SCAN": 0.23, "RPBE": -0.01, "PBEsol": 0.2}, {"member": "bare Ru(0001)", "note": "1s of C in C6H18N3Si, bonded to 3 H and N; the mean of 1 at -0.55 and 5 at -0.66 in r²SCAN; counted from free SiH(NMe2)3's C bonded to 3 H and N; its own record has a doubt; its sort is unchecked against measurements. With a hole in every cell the work function is under 2 eV, so the species probably draws too many electrons.", "r²SCAN": -0.64, "RPBE": -0.79, "PBEsol": -0.61}, {"member": "bare Rh(111)", "note": "1s of C in C6H18N3Si, bonded to 3 H and N; the mean of 1 at -0.53 and 5 at -0.47 in r²SCAN; counted from free SiH(NMe2)3's C bonded to 3 H and N; its own record has a doubt; its sort is unchecked against measurements. With a hole in every cell the work function is under 2 eV, so the species probably draws too many electrons.", "r²SCAN": -0.48, "RPBE": -0.62, "PBEsol": -0.45}, {"member": "bare Pd(111)", "note": "1s of C in C6H18N3Si, bonded to 3 H and N; the mean of 1 at -0.61 and 5 at 0.25 in r²SCAN; counted from free SiH(NMe2)3's C bonded to 3 H and N; its own record has a doubt; its sort is unchecked against measurements. With a hole in every cell the work function is under 2 eV, so the species probably draws too many electrons.", "r²SCAN": 0.11, "RPBE": -0.03, "PBEsol": 0.14}, {"member": "bare Ta(110)", "note": "1s of C in C6H18N3Si, bonded to 3 H and N; the mean of 1 at -0.55 and 5 at 0.03 in r²SCAN; counted from free SiH(NMe2)3's C bonded to 3 H and N; its own record has a doubt; its sort is unchecked against measurements. With a hole in every cell the work function is under 2 eV, so the species probably draws too many electrons.", "r²SCAN": -0.06, "RPBE": -0.23, "PBEsol": -0.12}, {"member": "bare W(110)", "note": "1s of C in C6H18N3Si, bonded to 2 H and N, and to 3 W of the surface; counted from free SiH(NMe2)3's C bonded to 3 H and N; its sort is unchecked against measurements", "r²SCAN": -0.8, "RPBE": -0.95, "PBEsol": -0.69}, {"member": "bare Ir(111)", "note": "1s of C in C6H18N3Si, bonded to 3 H and N; the mean of 1 at 0.09 and 5 at -0.12 in r²SCAN; counted from free SiH(NMe2)3's C bonded to 3 H and N; its own record has a doubt; its sort is unchecked against measurements. With a hole in every cell the work function is under 2 eV, so the species probably draws too many electrons.", "r²SCAN": -0.08, "RPBE": -0.22, "PBEsol": -0.05}, {"member": "bare Pt(111)", "note": "1s of C in C6H18N3Si, bonded to 3 H and N; the mean of 1 at 0.04 and 5 at 0.04 in r²SCAN; counted from free SiH(NMe2)3's C bonded to 3 H and N; its own record has a doubt; its sort is unchecked against measurements. With a hole in every cell the work function is under 2 eV, so the species probably draws too many electrons.", "r²SCAN": 0.04, "RPBE": -0.14, "PBEsol": 0.03}], "agreement": {"margin": 0.1, "all methods": {"on_each_member's_sign": {"agree": 3, "disagree": 0, "too_close_to_tell": 5}, "on_each_pair's_order": {"agree": 22, "disagree": 0, "too_close_to_tell": 6}}, "RPBE against r²SCAN": {"on_each_member's_sign": {"agree": 3, "disagree": 0, "too_close_to_tell": 5}, "on_each_pair's_order": {"agree": 23, "disagree": 0, "too_close_to_tell": 5}, "mean_difference": -0.164, "mean_absolute_difference_as_percent_of_the_mean_size": 53.7, "mean_absolute_difference_in_changes_between_members_as_percent_of_their_mean_size": 7.9}, "PBEsol against r²SCAN": {"on_each_member's_sign": {"agree": 5, "disagree": 0, "too_close_to_tell": 3}, "on_each_pair's_order": {"agree": 22, "disagree": 0, "too_close_to_tell": 6}, "mean_difference": 0.0163, "mean_absolute_difference_as_percent_of_the_mean_size": 13.5, "mean_absolute_difference_in_changes_between_members_as_percent_of_their_mean_size": 12.8}}}, {"quantity": "shift from the substrate's own line, of a surface atom that the species has changed, in eV", "methods_and_checks": ["Plane-wave PAW DFT in VASP 6.6.1, as the difference of total energies with and without a core hole, corrected on a surface for the hole's periodic images. Each functional takes the same structure, which r²SCAN+rVV10 in our DFT code relaxed, mostly from a learned potential's proposal. Each element's binding energies are tied to one measured line, so the functionals' agreement on their size shows little, and it's their changes between members that test them. The runs have a frozen core, and on our test molecules r²SCAN's 2p shifts of Al, Si, P and S were on average 6 to 7% larger than all-electron PySCF's, by up to 0.6 eV, and some metals' were off by as large a share or more. A small shift whose initial- and final-state parts nearly cancel can be off by a larger one. A member with unlike atoms of an element gives the sort that its note names. Unless the quantity names an element, that atom can be of another element from one member to the next, as the one that binds comes first. Outside metals each face has its own zero, its vacuum level, so a change of binding energy between faces includes that of their potentials, and spectra wouldn't show it as it stands. Members can differ in their site and coverage, and their own records have the known errors."], "members": [{"member": "bare Co(0001)", "note": "2p3/2 of surface Co bonded to 9 Co, and to N and Si of the species; its own record has a doubt; its sort is unchecked against measurements", "r²SCAN": 0.0, "RPBE": -0.07, "PBEsol": -0.08}, {"member": "bare Ru(0001)", "note": "3d5/2 of surface Ru bonded to 9 Ru, and to N of the species; its sort is unchecked against measurements", "r²SCAN": -0.15, "RPBE": -0.15, "PBEsol": -0.12}, {"member": "bare Rh(111)", "note": "3d5/2 of surface Rh bonded to 9 Rh, and to N and Si of the species; its sort is unchecked against measurements", "r²SCAN": 0.0, "RPBE": -0.04, "PBEsol": -0.04}, {"member": "bare Pd(111)", "note": "3d5/2 of surface Pd bonded to 9 Pd, and to N and Si of the species; its sort is unchecked against measurements", "r²SCAN": 0.46, "RPBE": 0.41, "PBEsol": 0.41}, {"member": "bare Ta(110)", "note": "4f7/2 of surface Ta bonded to 10 Ta, and to N of the species; its own record has a doubt; its sort is unchecked against measurements", "r²SCAN": 0.68, "RPBE": 0.63, "PBEsol": 0.64}, {"member": "bare W(110)", "note": "4f7/2 of surface W bonded to 10 W, and to N, C and Si of the species; its sort is unchecked against measurements", "r²SCAN": 0.05, "RPBE": 0.04, "PBEsol": 0.03}, {"member": "bare Ir(111)", "note": "4f7/2 of surface Ir bonded to 9 Ir, and to N of the species; its sort is unchecked against measurements", "r²SCAN": -0.12, "RPBE": -0.14, "PBEsol": -0.13}, {"member": "bare Pt(111)", "note": "4f7/2 of surface Pt bonded to 9 Pt, and to N of the species; its sort is unchecked against measurements", "r²SCAN": 0.26, "RPBE": 0.2, "PBEsol": 0.2}], "agreement": {"margin": 0.1, "all methods": {"on_each_member's_sign": {"agree": 5, "disagree": 0, "too_close_to_tell": 3}, "on_each_pair's_order": {"agree": 20, "disagree": 0, "too_close_to_tell": 8}}, "RPBE against r²SCAN": {"on_each_member's_sign": {"agree": 5, "disagree": 0, "too_close_to_tell": 3}, "on_each_pair's_order": {"agree": 21, "disagree": 0, "too_close_to_tell": 7}, "mean_difference": -0.0375, "mean_absolute_difference_as_percent_of_the_mean_size": 17.4, "mean_absolute_difference_in_changes_between_members_as_percent_of_their_mean_size": 8.8}, "PBEsol against r²SCAN": {"on_each_member's_sign": {"agree": 5, "disagree": 0, "too_close_to_tell": 3}, "on_each_pair's_order": {"agree": 20, "disagree": 0, "too_close_to_tell": 8}, "mean_difference": -0.0338, "mean_absolute_difference_as_percent_of_the_mean_size": 19.2, "mean_absolute_difference_in_changes_between_members_as_percent_of_their_mean_size": 11.6}}}]}